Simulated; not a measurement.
{"formula": "HfCo4P2", "space_group": "P4_2/mnm", "property": "altermagnetism and spin splitting", "method": {"name": "r²SCAN", "program": "dft", "known_error": "Its classing of a given order agreed with a second analysis for all 137 antiferromagnets in our tests, and r²SCAN overstated the largest splitting by 40% in the one metal that we set against photoemission (Yang et al., arXiv:2405.12575)."}, "notes": ["The remaining notes are on the crystal's structure and ground state.", "r²SCAN puts the magnetic metals Cr, Fe and Co too low in energy beside many of their compounds, so one that has been made can seem unstable, most of all where that element is among its competing phases.", "r²SCAN can give a metal moments that are too large, or that the real one lacks, and can choose the wrong order."], "structure": {"cell": {"a": 6.857, "c": 3.522}, "sites": [["Hf", "2a", 0, 0, 0], ["Co", "8i", 0.1636, 0.5793, 0], ["P", "4f", 0.2784, 0.2784, 0]], "relaxed_in": "r²SCAN", "starting_structure": "a calculated one, made by putting other elements into a structure from the Materials Project or the Crystallography Open Database and relaxing it with the learned potential PET-OMat"}, "values": {"is_altermagnet": true, "largest_spin_moment_within_a_sphere_μB": 1.13, "wave_type": "g", "mean_splitting_in_the_top_1_eV_of_filled_states_eV": 0.027, "mean_splitting_in_the_bottom_1_eV_of_empty_states_eV": 0.027, "largest_splitting_in_those_filled_states_eV": 0.236, "largest_spin_polarisation_of_a_current_percent": 0, "is_clearly_below_other_sorts_of_order": null, "best_other_order_less_best_altermagnet_meV_per_magnetic_atom": 8.5}, "ground_state": {"method": "r²SCAN", "program": "dft", "energy_above_hull_meV_per_atom": 66, "magnetic_order": "antiferromagnetic"}, "notes_on_the_results": {"notes": ["In the calculated order, spins are opposed in 1/6 of the Co–Co pairs at 2.49 Å and in none at 3.52 Å. The real crystal's pattern can be another.", "It is an altermagnet, of g-wave type. No translation or inversion takes one spin's atoms to the other's, but a twofold rotation does. So the two spins' bands are split, with a sign that changes across four surfaces through Γ. Of the orders that were searched, the best that isn't an altermagnet lies 15 meV per Co higher. An order that alternates from cell to cell is no altermagnet. For each of the 5 distinct ways to double the cell, the one that is most like this order was also run, with no atom moved from this order's own relaxed structure. The lowest of those, which alternates across the (110) planes, lies 8.5 meV per Co higher. The energy that is given for the best other order counts the lowest of the doubled cells too.", "The splittings leave out spin–orbit coupling, and are between each band and the same band of the other spin at its k-point. A mean splitting is over a mesh of 1,009 k-points that is skewed to keep off the planes where symmetry allows no splitting. The largest splitting found in the top 1 eV of the filled states is 0.24 eV, between −0.18 and +0.06 eV from the Fermi level, at a point near k = (0.4, 0.2, 0.5). Bands are paired in order of energy, which understates a splitting where they cross. By its symmetry, a current is unpolarised in every direction. Here k is in the reciprocal axes of the conventional cell."]}, "run_times": {"this_property": ["r²SCAN single point with band energies (14 atoms, 500 k-points, bands at 504 k-points, spin-polarised): 89 s on 16 vCPUs (Intel Xeon).", "r²SCAN single point, 8 runs (spin-polarised): from 26 s (14 atoms, 320 k-points) to 82 s (28 atoms, 160 k-points) on 16 vCPUs, summing to 7.8 min.", "Together these used 2.5 vCPU-hours."]}}